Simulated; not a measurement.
{"material": "amorphous Zr₂Al₂O₇", "defect": "Pb in place of Al", "method": "These results are calculated by density functional theory, in the hybrid HSE06 unless a key names another functional. The film is modelled by 6 periodic cells, with no surface, which were chosen from 8 for a low energy and a wide gap. First the learned potential PET-MAD-S 1.6 quenched them from the melt at about 60 K/ps, with springs to keep hot anions from pairing. r²SCAN then aged each by keeping whichever of over 100 local disturbances lowered it, and r²SCAN+rVV10 relaxed it to zero stress. Plain r²SCAN then relaxed its atoms once more. Each site is a random Al atom of a cell. The film only relaxes about the defect, and isn't melted or annealed with it, so an impurity that was there during growth may be bonded otherwise. Our plane-wave PAW DFT code relaxed each charge at fixed volume and spin, first in r²SCAN (500 eV) from distorted starts and from the neighbouring charges' structures, and then in HSE06 (450 eV) from the best of those, at Γ. Spin–orbit coupling and zero-point motion are left out. Charged cells have Kumagai and Oba's correction, and vertical levels that of Gake et al., both in our own code, with the film's dielectric constants from perturbation theory in r²SCAN, at Γ in one to three of its cells.", "known_error": "In our tests, mostly on vacancies, H and main-group guests in oxides and nitrides, a site's thermodynamic level in HSE06 moved by 0.05 eV in VASP at the same structures (root mean square), by 0.2 in a cell four times as large, and by 0.2 with 60% more starts, which moved a mean of six sites by 0.1. Most hardly moved, and a few by 1 eV or more. Those starts moved HSE06's vertical levels by 0.4 eV, and formation energies in both HSE06 and r²SCAN by 0.2, apart from two sites in Si₃N₄. Where we compared them, HSE06's gaps of such cells lay from about 1.5 eV under measured ones (SiO₂ and AlN) to about 1 over (Nb₂O₅), so whether a level near an edge is in a real film's gap isn't settled.", "check_against_measurements": "In HSE06, eleven vertical levels in amorphous oxides were 0.9 eV from measured absorption, photoemission and detrapping energies (root mean square), which misses our bar of 0.6, though an absorption also has the attraction that these leave out. The error in a change was 1.2 eV, against 2.1 for predicting none. HSE06's thermodynamic levels in two silicate glasses failed against redox potentials in melts: under 80% of pairs were in order, and changes were worse than predicting none. A melt compensates each charge and these cells don't, and the errors follow the defect's charge, by about 1 eV for each unit.", "definitions": "A level is the Fermi level at which two relaxed charges are equal in energy, whatever barrier lies between them. A vertical level keeps the atoms of its first charge, and has no attraction between electron and hole. Each method's edges are its own highest filled and lowest empty levels of the same cell with nothing added. They can be tail states, and they and the film's own traps can lie on the miscoordinated atoms that a fast quench leaves. U is the level at which a charge gains an electron less that at which it loses one. It is given only at sites where every carrier is on or beside the defect, and the spin on the Pb changes in both steps with no bond between anions made or broken, so its mean needn't be the difference of the mean levels. A carrier counts as spread if under about half of it lies in a sphere of 15 atoms' volume. So small a cell can't hold a shallow, hydrogen-like state. A state with no unpaired electron is spin-restricted. Each method has its own state of each charge, which is the lowest that it found, except that one with a spread carrier has to be 0.7 eV lower to count, and one with a carrier trapped elsewhere 0.5 eV. Charges that weren't tried can be lower, as the film itself can trap further carriers. A bond is any contact within 0.45 Å of the covalent radii's sum that no third atom bridges at over 80°. Formation energies have the Fermi level at the method's own valence edge, and exchange atoms with fcc Pb and fcc Al. They leave out what the glass itself gained, where undoing the defect shows a gain. If the Pb held all the change, its formal valence would be the charge plus 3. An atom's spin or share is that in its Voronoi cell.", "charges_tried": ["+1", "0", "−1"], "site": "1 of 6", "place_angstrom": [4.49, 10.68, 9.73], "bonds_of_the_Al_that_was_there_in_r2scan": "O at 1.72, O at 1.74, O at 1.75, O at 1.78 Å", "the_host_cells_atoms_by_number_of_bonds_in_r2scan": {"Al": {"4": 6, "5": 12, "6": 2}, "O": {"3": 49, "4": 20, "5": 1}, "Zr": {"5": 1, "6": 5, "7": 11, "8": 3}}, "structure_before_relaxing_made_from_the_r2scan_host": {"lattice_angstrom": [[10.687, 0.014, -0.02], [0.013, 10.925, -0.003], [-0.019, -0.003, 10.468]], "positions_angstrom": {"Al1": [6.76, 8.61, 7.38], "Al2": [6.93, 5.65, 7.02], "Al3": [1.57, 10.05, 5.78], "Al4": [-0.47, 3.11, 3.59], "Al5": [6.2, 10.56, 2.06], "Al6": [4.22, 9.47, 6.69], "Al7": [9.28, 9.75, 7.52], "Al8": [1.66, 5.19, 5.63], "Al9": [7.29, 9.53, 4.71], "Al10": [7.59, 9.87, 10.31], "Al11": [4.49, 6.7, 8.56], "Al12": [7.41, 6.09, 4.16], "Al13": [9.52, 4.32, 1.08], "Al14": [3.92, 2.64, 0.07], "Al15": [1.07, 5.98, 2.55], "Al16": [9.47, 0.79, 5.26], "Al17": [6.32, 3.26, 4.87], "Al18": [4.49, 6.58, 5.16], "Al19": [0.92, 8.93, 2.6], "O20": [3.4, 10.61, 5.44], "O21": [5.0, 8.1, 7.64], "O22": [8.96, 2.8, 2.08], "O23": [4.42, 8.3, 1.84], "O24": [9.03, 2.48, 4.87], "O25": [7.28, 6.44, 2.33], "O26": [1.85, 5.67, 0.85], "O27": [8.64, 0.37, 6.73], "O28": [8.76, 5.89, 5.44], "O29": [1.59, 9.46, 4.12], "O30": [7.3, 7.07, 8.02], "O31": [1.84, 4.18, 7.26], "O32": [-0.1, 4.56, 2.58], "O33": [3.35, 9.39, 9.82], "O34": [4.6, 3.74, 5.22], "O35": [5.9, 10.43, 0.28], "O36": [7.5, 9.87, 8.48], "O37": [0.56, 0.66, 5.73], "O38": [7.86, 1.96, 8.69], "O39": [0.34, 3.85, 5.24], "O40": [8.67, 10.65, 4.12], "O41": [4.57, 6.05, 3.49], "O42": [3.37, 0.95, -0.08], "O43": [6.15, 1.55, 5.48], "O44": [7.76, 4.23, 10.83], "O45": [3.23, 2.04, 6.56], "O46": [9.56, 6.17, 0.76], "O47": [4.72, 6.81, 10.28], "O48": [3.39, 5.73, 6.22], "O49": [5.83, 9.82, 3.61], "O50": [10.38, 10.58, 8.75], "O51": [10.85, 1.46, 3.15], "O52": [6.22, 6.38, 5.51], "O53": [2.86, 2.98, 1.46], "O54": [1.32, 1.43, 8.67], "O55": [3.83, 11.28, 2.9], "O56": [-0.14, 3.57, 10.28], "O57": [8.04, 7.96, 3.96], "O58": [2.02, 7.59, 2.29], "O59": [8.65, 0.41, 0.11], "O60": [5.28, 2.63, 3.27], "O61": [5.44, 5.22, 8.05], "O62": [10.5, 7.3, 3.24], "O63": [6.11, 9.84, 6.15], "O64": [4.06, 8.25, 5.14], "O65": [10.73, 9.19, 6.3], "O66": [0.7, 6.62, 6.08], "O67": [2.1, 5.26, 3.86], "O68": [5.67, 2.58, 10.62], "O69": [5.45, 2.52, 7.94], "O70": [8.13, 8.13, -0.07], "O71": [1.08, 8.46, 9.91], "O72": [8.28, 4.87, 8.16], "O73": [7.13, 3.94, 6.31], "O74": [0.46, 0.96, 0.63], "O75": [10.11, 9.51, 1.95], "O76": [4.85, 10.79, 8.02], "O77": [7.09, 1.13, 2.26], "O78": [2.7, 6.63, 8.82], "O79": [5.02, 4.55, 1.55], "O80": [10.09, 2.78, 7.62], "O81": [0.17, 5.92, 8.7], "O82": [8.25, 8.75, 6.21], "O83": [7.69, 9.65, 1.75], "O84": [3.33, 3.76, 9.31], "O85": [1.99, 10.05, 1.59], "O86": [2.6, 2.41, 3.89], "O87": [2.4, 9.23, 7.21], "O88": [7.17, 4.32, 3.7], "O89": [9.74, 8.08, 8.17], "Zr90": [3.94, 3.85, 7.23], "Zr91": [2.01, 1.23, 2.18], "Zr92": [6.78, 3.53, 9.09], "Zr93": [1.47, 4.69, 9.6], "Zr94": [6.59, 0.8, 7.35], "Zr95": [9.14, 0.49, 2.08], "Zr96": [9.2, 3.98, 6.33], "Zr97": [3.71, 4.08, 3.12], "Zr98": [3.67, 9.29, 3.45], "Zr99": [9.92, 1.6, 9.38], "Zr100": [9.8, 7.68, 5.22], "Zr101": [2.82, 7.72, 0.36], "Zr102": [8.96, 6.59, 9.25], "Zr103": [1.26, 2.2, 6.86], "Zr104": [5.43, 6.49, 1.69], "Zr105": [4.16, 1.43, 4.74], "Zr106": [1.51, 10.52, 9.91], "Zr107": [8.81, 7.86, 1.89], "Zr108": [6.8, 3.1, 1.9], "Zr109": [1.06, 7.73, 7.9], "Pb110": [4.49, 10.68, 9.73]}}, "gap_in_hse06_ev": 5.54, "gap_in_r2scan_ev": 4.32, "levels": [{"charges": "+1/0", "above_valence_edge_in_hse06_ev": 2.74, "below_conduction_edge_in_hse06_ev": 2.8, "above_valence_edge_in_r2scan_ev": 1.86}, {"charges": "0/−1", "above_valence_edge_in_hse06_ev": 2.24, "below_conduction_edge_in_hse06_ev": 3.3, "above_valence_edge_in_r2scan_ev": 1.44}, {"charges": "+1/−1", "above_valence_edge_in_hse06_ev": 2.49, "below_conduction_edge_in_hse06_ev": 3.05, "above_valence_edge_in_r2scan_ev": 1.65}], "vertical_levels": [{"from_charge": "+1", "to_charge": "0", "above_valence_edge_in_hse06_ev": 4.04, "below_conduction_edge_in_hse06_ev": 1.5}, {"from_charge": "0", "to_charge": "+1", "above_valence_edge_in_hse06_ev": 1.3, "below_conduction_edge_in_hse06_ev": 4.24}, {"from_charge": "0", "to_charge": "−1", "above_valence_edge_in_hse06_ev": 3.71, "below_conduction_edge_in_hse06_ev": 1.83}, {"from_charge": "−1", "to_charge": "0", "above_valence_edge_in_hse06_ev": 0.8, "below_conduction_edge_in_hse06_ev": 4.74}], "u_by_charge_in_hse06_ev": {"0": -0.5}, "states_in_hse06": [{"charge": "+1", "unpaired_electrons": 0, "lowest_of_the_charges_tried_at_fermi_levels": "below 2.49 eV", "formation_energy_in_r2scan_ev": 5.62, "correction_included_in_hse06_ev": 0.31, "bonds_of_the_added_Pb": "O at 2.00, O at 2.00, O at 2.03, O at 2.08 Å", "unpaired_electrons_tried_in_either_method": [0], "starts": {"HSE06": 1, "r²SCAN": 7}, "largest_force_ev_per_angstrom": 0.025, "relaxed_positions_of_atoms_that_moved_over_0.15_angstrom": {"Al14": [3.95, 3.16, 0.41], "O33": [3.2, 9.63, 9.85], "O42": [3.2, 1.41, 0.3], "O53": [2.64, 3.24, 1.66], "O74": [0.32, 1.0, 0.71], "O76": [4.89, 10.83, 7.78], "O79": [4.82, 4.5, 1.45], "O84": [3.34, 3.9, 9.39], "Zr94": [6.7, 0.81, 7.23], "Zr106": [1.29, 10.47, 10.05], "Pb110": [4.5, 11.25, 9.69]}}, {"charge": "0", "unpaired_electrons": 1, "carriers": "on or beside the defect", "formation_energy_in_r2scan_ev": 7.48, "bonds_of_the_added_Pb": "O at 2.08, O at 2.16, O at 2.16, O at 2.20 Å", "atoms_with_most_spin": [{"atom": "Pb110", "spin": 0.3}, {"atom": "O76", "spin": 0.24, "from_the_added_atom_angstrom": 2.2, "bonds": "Al at 1.85, Zr at 2.09, Pb at 2.20 Å"}, {"atom": "O35", "spin": 0.15, "from_the_added_atom_angstrom": 2.1, "bonds": "Al at 1.80, Al at 1.80, Pb at 2.08 Å"}, {"atom": "O42", "spin": 0.11, "from_the_added_atom_angstrom": 2.2, "bonds": "Al at 1.96, Zr at 2.15, Pb at 2.16, Zr at 2.52 Å"}], "unpaired_electrons_tried_in_either_method": [1], "starts": {"HSE06": 1, "r²SCAN": 12}, "largest_force_ev_per_angstrom": 0.011, "relaxed_positions_of_atoms_that_moved_over_0.15_angstrom": {"Al5": [6.25, 10.58, 2.27], "Al9": [7.43, 9.41, 4.73], "Al14": [3.93, 3.12, 0.4], "Al19": [0.96, 8.93, 2.75], "O20": [3.24, 10.54, 5.21], "O29": [0.99, 8.98, 4.47], "O33": [3.26, 9.65, 10.08], "O35": [5.99, 10.23, 0.52], "O42": [3.11, 1.35, 0.32], "O49": [6.01, 9.42, 3.59], "O53": [2.67, 3.3, 1.65], "O55": [4.53, 11.22, 2.92], "O57": [8.22, 7.91, 3.98], "O62": [10.47, 7.15, 3.16], "O65": [10.71, 9.19, 6.59], "O75": [10.25, 9.47, 1.9], "O76": [4.74, 10.87, 7.55], "O77": [7.19, 1.13, 2.37], "O79": [4.84, 4.52, 1.46], "O83": [7.86, 9.7, 1.84], "O85": [2.18, 10.24, 2.44], "O86": [2.7, 2.28, 3.89], "O89": [9.68, 8.13, 8.4], "Zr98": [3.9, 9.32, 3.41], "Zr100": [10.0, 7.77, 5.17], "Zr106": [1.47, 10.64, 9.77], "Pb110": [4.68, 11.24, 9.72]}}, {"charge": "−1", "unpaired_electrons": 0, "carriers": "on or beside the defect", "lowest_of_the_charges_tried_at_fermi_levels": "above 2.49 eV", "formation_energy_in_r2scan_ev": 8.91, "correction_included_in_hse06_ev": -0.14, "bonds_of_the_added_Pb": "O at 2.12, O at 2.20, O at 2.23, Zr at 3.07 Å", "unpaired_electrons_tried_in_either_method": [0, 2], "starts": {"HSE06": 1, "r²SCAN": 29}, "largest_force_ev_per_angstrom": 0.026, "relaxed_positions_of_atoms_that_moved_over_0.15_angstrom": {"Al5": [6.23, 10.61, 2.25], "Al6": [4.11, 9.41, 6.5], "Al9": [7.46, 9.41, 4.71], "Al14": [3.92, 3.05, 0.4], "O20": [3.04, 10.52, 4.98], "O23": [4.38, 8.13, 1.82], "O29": [0.88, 9.02, 4.42], "O33": [3.28, 9.62, 10.05], "O35": [5.97, 10.25, 0.54], "O42": [3.15, 1.27, 0.33], "O43": [6.33, 1.59, 5.38], "O45": [3.1, 2.15, 6.54], "O49": [6.0, 9.49, 3.6], "O53": [2.67, 3.23, 1.67], "O55": [4.47, 11.25, 2.9], "O57": [8.21, 7.91, 3.97], "O62": [10.46, 7.13, 3.12], "O63": [6.34, 9.76, 6.08], "O65": [10.74, 9.19, 6.61], "O75": [10.24, 9.44, 1.84], "O76": [4.62, 11.11, 6.82], "O77": [7.21, 1.13, 2.38], "O79": [4.83, 4.47, 1.45], "O82": [8.4, 8.66, 6.26], "O83": [7.86, 9.7, 1.85], "O85": [2.16, 10.14, 2.27], "O86": [2.75, 2.24, 3.93], "O89": [9.69, 8.15, 8.43], "Zr94": [6.59, 0.76, 7.19], "Zr98": [3.89, 9.35, 3.35], "Zr100": [10.0, 7.78, 5.17], "Zr105": [4.26, 1.31, 4.96], "Zr106": [1.5, 10.67, 9.84], "Pb110": [4.72, 11.21, 9.58]}}]}